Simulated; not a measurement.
{"film": "amorphous In–Ga–Zn oxide (In:Ga:Zn = 1:1:4)", "defect": "an oxygen vacancy", "method": "Plane-wave PAW DFT in VASP 6.6.1, with the potentials In_d, Ga_d_GW, Zn, O and H, at 450 eV, in a periodic amorphous cell of about 72 metal atoms, made self-consistent at the one k-point (¼, ¼, ¼). Each run begins with a rough one in PBEsol, which in a charged cell gives a BRMIX warning, as it starts from neutral atoms. Every run is a single point at a structure that r²SCAN relaxed in our DFT code, in a cell that a learned potential had quenched. A defect's structure is a minimum from a search about one site. It needn't be the lowest there, nor its charge the stable one. The cell has one defect for about 100 O, and a uniform background cancels any charge. Its O are matched to the perfect film's by the least movement, which also names any vacant site, and a distance from the defect is from the nearest of that site and its H. r²SCAN and LAK are meta-GGAs, and HSE06 is a screened hybrid. A shift is a core electron's binding energy, as XPS sees it, less its element's mean in the perfect cell. An initial-state shift has no hole, and is that of the depth of r²SCAN's 1s level, for the metals too. A shift with the hole comes from the cost in total energy of taking an electron from one atom's O 1s, In 3d, Ga 2p or Zn 2p shell and out of the cell, while the valence electrons relax, without spin, and the atoms and the other core electrons are held. That cost less the 1s level's depth is set against its mean over eight O, or two atoms of that metal, drawn at random from the perfect cell, and the difference is added to the initial-state shift. A defect's cell is aligned with the perfect one on the levels of the half of the atoms that lie furthest from the defect. The atoms described are any hydroxyl's O, the nearest metal to any H on metal and, where electrons are trapped, the nearby metal or pair of metals whose spheres gain most s electrons in r²SCAN. Beside an H, those must also match the metals that hold the electrons in our DFT code. If that leaves no O or no metal, the most changed one is added, which is that within 4 Å whose 1s level the defect moves most, up or down. In, Ga and Zn count as bonded to O within 2.65, 2.35 and 2.5 Å, and to H within 2.45, 2.2 and 2.25, and H to O within 1.3.", "film's_making": "The film is modelled by 6 cubic, periodic and stoichiometric cells of 156 atoms, with no surface and no hydrogen of their own. A learned potential cooled each from a melt, at 10 K/ps from 1,900 to 700 K, at no pressure. 2 more of this film's cells were dropped for beginning to crystallise. r²SCAN relaxed the cells to zero pressure, though a cube keeps a shear stress of about 1 GPa, and aged them: it put a vacancy (neutral, and +2) or a proton at each O, or a hydride beside each metal atom, relaxed, undid that and relaxed again, and kept any form that was over 0.04 eV lower with no O–O or metal–metal bond. A wider search can still find lower ones. A sputtered or ALD film isn't made so, and its structure may differ.", "known_errors": "An initial-state shift can have the wrong sign beside a defect: in our first 450 or so defects, r²SCAN's hole added 0.4 to 1.0 eV at a hydroxyl, and took 0.3 to 1.0 eV from a metal with trapped electrons, 0.2 ± 0.1 from a hydride's metal and 0.1 ± 0.2 from an O beside a vacancy. Beside a charged defect that was alone, with no free carriers, the shifts would be roughly 0.2 eV higher for each positive charge and lower for each negative one, which can be 100% of them, and that isn't added. The few drawn atoms leave the zero of the shifts with a hole unsure by about 0.04 eV, or 8% of a shift of 0.5 eV. In five defects' cells, a cutoff of 600 eV or four k-points moved r²SCAN's shifts by at most 0.01 eV, or 2% of their mean size. Between gases, such shifts were within about 5% of those of PySCF with all electrons, though each metal had only two or three gases. No larger cell was tried, and no second code has repeated a film.", "lab_check": "Against hydroxyls' measured O 1s shifts in eight crystalline hydroxides and oxyhydroxides, r²SCAN's were 14% (0.16 eV) off on average, mostly too small, which passes our bar of 25%. LAK's and HSE06's were 12% off. In amorphous InGaZnO₄, ZnGa₂O₄ and ZnAl₂O₄, seven separations of O 1s from a metal's line, less the same in that metal's own oxide, were 92% (0.23 eV) off in r²SCAN, which misses that bar, though the sources themselves scatter by 0.1 to 0.3 eV. The shifts of metal–metal bonds in GaSe and InSe had the right sign and were 33% too small, but are too few for a test. No shift at a vacancy or a hydride was checked.", "series": "XPS shifts: oxygen vacancies in amorphous In–Ga–Zn oxide (In:Ga:Zn = 1:1:4)", "cell": {"name": "cell 2, site 146", "atoms_with_no_defect": "In12 Ga12 Zn48 O84", "side_Å": 12.43, "film's_density_g/cm³": 5.7}, "charge": "+2", "metals_about_the_vacant_site_in_the_perfect_film": "InGaZn", "atoms_within_4_Å_of_the_defect_or_described_below,_by_their_numbers_in_this_cell,_xyz_in_Å": "the vacant site: 0.00 0.00 0.00; In 5: 1.73 -1.32 -0.72; O 122: 0.93 0.08 -2.11; Zn 33: 0.35 1.83 -1.61; O 127: -2.07 0.39 1.73; Ga 20: -0.50 1.15 2.44; O 128: 1.15 0.36 2.47; O 130: -1.62 1.77 -1.36; O 123: 1.36 -2.24 1.22; O 136: -0.85 2.68 1.49; O 141: 1.42 2.92 -0.34; O 117: 3.30 0.07 -0.36; O 109: -1.50 -2.94 0.56; In 9: -2.40 -1.65 1.84; In 10: -2.80 2.03 0.55; Zn 54: 0.96 -1.56 2.99; Zn 24: 3.04 1.90 0.18; O 115: 1.05 -2.86 -1.97; In 11: -2.34 0.48 -2.88; Zn 49: -0.75 -2.86 -2.46; O 72: -0.98 -1.66 3.37; Ga 16: 0.20 3.92 0.69", "about_this_form": ["The perfect film here is a lower form of the cell, to which the search for this defect led, though the drawn atoms are the first form's."], "atoms": [{"line": "O 1s of atom 122", "is": "the most changed O within 4 Å", "neighbours_(and_how_many_O_each_metal_has)": "Ga at 1.89 Å (4 O), Zn at 1.91 Å (4 O), In at 2.13 Å (5 O)", "from_the_defect_Å": 2.3, "in_the_perfect_film": "Ga at 1.83 Å (4 O), Zn at 1.92 Å (4 O), In at 2.28 Å (6 O)", "moved_from_there_Å": 0.55, "initial-state_shift_in_r²SCAN_eV": 0.11, "of_which_the_change_from_the_perfect_film_eV": 0.77, "shift_with_the_hole_eV": {"r²SCAN": 0.13, "LAK": 0.16, "HSE06": 0.16}}, {"line": "In 3d of atom 5", "is": "the most changed metal within 4 Å", "neighbours": "O at 2.10, 2.13, 2.13, 2.17 and 2.19 Å; nearest metal Ga at 2.98 Å", "from_the_defect_Å": 2.29, "in_the_perfect_film": "O at 2.08, 2.13, 2.17, 2.26, 2.28 and 2.29 Å; nearest metal Ga at 3.04 Å", "moved_from_there_Å": 0.22, "initial-state_shift_in_r²SCAN_eV": 0.34, "of_which_the_change_from_the_perfect_film_eV": 0.6, "shift_with_the_hole_eV": {"r²SCAN": 0.32, "LAK": 0.33, "HSE06": 0.36}}], "other_atoms_within_4_Å": {"columns": "the atom (and its neighbours), its distance from the defect in Å, its initial-state shift in r²SCAN, and the change in that from the perfect film, in eV", "rows": ["Zn 33 (4 O) 2.47 0.38 0.45", "O 127 (In2GaZn) 2.72 0.33 -0.16", "Ga 20 (4 O) 2.74 0.40 0.33", "O 128 (Ga2Zn) 2.75 0.35 0.35", "O 130 (In2Zn2) 2.76 0.49 0.12", "O 123 (InGaZn2) 2.89 0.26 0.42", "O 136 (InGa2) 3.18 0.30 0.00", "O 141 (GaZn3) 3.26 1.02 0.18", "O 117 (InZn3) 3.32 0.41 0.28", "O 109 (InZn2) 3.35 -0.05 0.06", "In 9 (4 O) 3.45 0.27 -0.06", "In 10 (6 O) 3.50 -0.30 -0.19", "Zn 54 (4 O, was 5 O) 3.51 0.08 0.25", "Zn 24 (4 O) 3.59 0.52 0.05", "O 115 (InZn3) 3.63 0.04 0.05", "In 11 (5 O) 3.74 0.41 0.05", "Zn 49 (3 O) 3.84 0.70 -0.02", "O 72 (InZn3) 3.89 0.18 0.13", "Ga 16 (4 O) 3.98 0.42 0.00"]}, "initial-state_shifts_in_r²SCAN_of_the_cell's_83_O": {"mean_change_from_the_perfect_film_of_the_11_within_4_Å_eV": 0.2, "greatest_eV": {"here": 1.16, "at_the_same_sites_in_the_perfect_film": 1.14}, "number_over_+0.8_eV": {"here": 4, "at_the_same_sites_in_the_perfect_film": 4}}, "rough_addition_to_the_shifts_beside_the_defect_if_it_were_alone,_with_no_background_or_free_carriers,_as_a_point_charge_in_the_film's_calculated_static_permittivity_eV": 0.44, "mean_seconds_for_one_hole_on_16_vCPUs,_with_the_last_two_starting_from_r²SCAN's_orbitals": {"the start in PBEsol": 220, "r²SCAN": 386, "LAK": 422, "HSE06": 2620}, "run_times": ["r²SCAN ground state, with core levels and field gradients, in VASP, 2 runs (155 to 156 atoms): 502 to 556 s each on 16 vCPUs (AMD EPYC).", "single points with a core hole in r²SCAN, then LAK, then HSE06, in VASP, 2 runs (155 atoms): 3,162 to 4,134 s each on 16 vCPUs (AMD EPYC, Intel Xeon).", "LAK ground state, with core levels and field gradients, in VASP (155 atoms): 670 s on 16 vCPUs (Intel Xeon).", "HSE06 ground state, with core levels and field gradients, in VASP (155 atoms): 2,376 s on 16 vCPUs (Intel Xeon)."]}